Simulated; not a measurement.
{"formula": "FrK2Ag3P2", "space_group": "R-3m", "property": "electric field gradients and quadrupole couplings", "method": {"name": "r²SCAN+rVV10", "program": "dft", "known_error": "In our tests on 74 crystals, 83 quadrupole couplings of various elements lay typically 10% from the measured ones, and within 25% four times in five, though small ones can be far off."}, "notes": ["The gradients are for atoms at rest. Vzz is the tensor's principal value of largest size. A coupling is the size of eQVzz/h, for the isotope's tabulated quadrupole moment Q (Stone, IAEA, INDC(NDS)-0833, 2021).", "We haven't compared a gradient at Fr with measurement, so the known error doesn't cover it.", "The values leave out spin–orbit coupling.", "The remaining notes are on the crystal's structure and ground state.", "Nearly all the compounds of Fr from which the hull is built are copies of like elements' compounds, so a missing competing phase is likelier than usual.", "The gap in r²SCAN+rVV10 is typically 20 to 30% too narrow, by our tests."], "structure": {"cell": {"a": 5.983, "c": 21.162}, "sites": [["Fr", "3a", 0, 0, 0], ["K", "6c", 0, 0, 0.4076], ["Ag", "9d", 0.5, 0, 0.5], ["P", "6c", 0, 0, 0.2489]], "relaxed_in": "r²SCAN+rVV10", "starting_structure": "a guess, made by putting other elements into another crystal's structure, with its cell estimated from like compounds, by learned potentials and a fit to DFT's volumes"}, "values": {"sites": {"Fr": {"Vzz_1e21_V_per_m2": -9.9, "asymmetry": 0.0}, "K": {"Vzz_1e21_V_per_m2": 0.4, "asymmetry": 0.0, "Vzz_axis": "along c (towards a neighbouring P)", "isotope": "39K", "quadrupole_coupling_size_MHz": 0.577, "highest_NQR_line_MHz": 0.289}, "Ag": {"Vzz_1e21_V_per_m2": -21.2, "asymmetry": 0.03}, "P": {"Vzz_1e21_V_per_m2": 1.0, "asymmetry": 0.0}}}, "ground_state": {"method": "r²SCAN+rVV10", "program": "dft", "energy_above_hull_meV_per_atom": 0, "magnetic_order": "none"}, "run_times": {"this_property": ["r²SCAN+rVV10 single point with electric field gradients (8 atoms, 196 k-points): 29 s on 4 vCPUs (Intel Xeon)."]}}